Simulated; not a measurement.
{"formula": "SrCoF5", "space_group": "C2/c", "property": "band gap", "method": {"name": "HSE06, without phonons or spin–orbit coupling", "program": "dft", "known_error": "In our tests on 44 magnetic insulators of 3d metals, HSE06 missed the measured gap, mostly an edge of absorption, by 0.7 eV on average, and was usually too wide."}, "notes": ["Excitations within a partly filled d shell can absorb light far below this gap.", "Coordinates of k are in the reciprocal axes of the conventional cell.", "The remaining notes are on the crystal's structure and ground state.", "r²SCAN+U can choose the wrong magnetic order, or give one to a crystal that really has none."], "caution": "The crystal's structure or ground state is in some doubt; see the notes after the results.", "values": {"band_gap_eV": 4.37, "gap_type": "direct", "valence_top_at": "zone-boundary point k = (0.5, 0.5, −0.5)", "conduction_bottom_at": "zone-boundary point k = (0.5, 0.5, −0.5)", "least_direct_gap_eV": 4.37, "sizes_of_the_largest_moments_within_atomic_spheres_μB": {"Co": 3.16, "F": 0.15}}, "structure": {"cell": {"a": 9.311, "b": 6.69, "c": 7.828, "beta": 114.82}, "sites": [["Sr", "4e", 0, 0.4514, 0.25], ["Co", "4a", 0, 0, 0], ["F", "4e", 0, 0.0664, 0.25], ["F", "8f", 0.0124, 0.2887, 0.9728], ["F", "8f", 0.2151, 0.0189, 0.6098]], "relaxed_in": "r²SCAN+U (U = 2.3 eV on Co)", "starting_structure": "a calculated one from the Alexandria database"}, "ground_state": {"method": "r²SCAN+U", "program": "dft", "energy_above_hull_meV_per_atom": 0, "band_gap_eV": 2.69, "magnetic_order": "antiferromagnetic"}, "notes_on_the_results": {"notes": ["The remaining notes are on the crystal's structure and ground state.", "Learned potentials relaxed some other structures of this formula and put them higher, and DFT didn't calculate them, so one may still be lower."]}, "run_times": {"this_property": ["HSE06 single point with band energies (14 atoms, 45 k-points, bands at 6 k-points, spin-polarised): 45 s on 16 vCPUs (AMD EPYC)."]}}